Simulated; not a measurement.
{"material": "amorphous Si₈₀Mg₁₅B₅ oxynitride with 18% N", "family": "silicate glasses and oxynitrides", "design": {"base": "Si", "second": "B", "second_percent": 5, "third": "Mg", "third_percent": 15, "fourth": null, "fourth_percent": 0, "nitrogen": 18}, "nominal_atomic_percent": {"B": 1.87, "Mg": 5.61, "N": 11.27, "O": 51.34, "Si": 29.91}, "method": "One cell of this glass, which learned potentials quenched from the melt and DFT then relaxed. One cell's values scatter about the glass's. Springs kept the hot anions from pairing. So fast a quench leaves more disorder than a real glass has, and the composition may really crystallise or unmix. VASP then calculated the cells in r²SCAN+rVV10 at one k-point, without spin. A cell counts as relaxed if no force is over 0.15 eV/Å. A learned potential proposes how the ions follow a strain or a field, and directions in which it slides are pinned. That can leave one cell's modulus a fifth too high. The moduli are Voigt's averages, an upper bound. Neighbours are counted within 1.32 times the cation's usual distance to its three nearest anions, and their means are over the cations. The mean bond length averages each kind of bond's median. The formation energy is from the elements' crystals and molecules, whose runs had their own cutoff and k-meshes, with no correction. The electrons' responses are plain r²SCAN's. The spectrum is of independent electrons on a finer mesh, with the empty bands raised by HSE06's shift. Tauc's line is fitted where α is 30,000 to 200,000 per cm, and no gap is given where it ends well below the cells' lowest transitions. The index is at 633 nm, from ε∞ in a finite field, with that spectrum's dispersion.", "check_against_measurements": {"summary": "Against measurements on dense films and bulk glasses of oxides and oxynitrides, this method's mean error, and its root-mean-square error in a change, were: density 1% low and 5% (45 cases); Young's modulus 18% low and 21% (29 cases); index 1% high and 3% (34 cases); dielectric constant κ 3% low and 37% (76 cases); Tauc gap 13% low and 23% (31 cases, and 1 with no value). Over amorphous materials of all sorts, they were 1% high and 2% for 50 bond lengths, and 1% high and 13% for 53 coordination numbers. No formation energy or thermal conductivity was compared.", "properties": {"density": {"bar": "met", "least_change_taken_as_resolved": "12%"}, "Young's modulus": {"bar": "missed, with an error in a change of 21% (23% among films), against a bar of 11% and 64% for predicting no change", "least_change_taken_as_resolved": "26%"}, "refractive index": {"bar": "missed, with an error in a change of 4.1% among films, against a bar of 3.5% and 19% for predicting no change", "least_change_taken_as_resolved": "7%"}, "dielectric constant κ": {"bar": "missed, with an error in a change of 37% (45% among films), against a bar of 15% and 90% for predicting no change", "least_change_taken_as_resolved": "45%"}, "Tauc gap": {"bar": "missed, with an error in a change of 23%, against a bar of 9% and 39% for predicting no change", "least_change_taken_as_resolved": "26%"}, "mean bond length": {"bar": "missed, with an error in a change of 2.7% among films, against a bar of 2% and 22% for predicting no change", "least_change_taken_as_resolved": "4%"}, "mean coordination number": {"bar": "missed, with an error in a change of 13% (15% among films), against a bar of 10% and 69% for predicting no change", "least_change_taken_as_resolved": "17%"}}}, "atoms_in_the_cell": {"B": 1, "Mg": 6, "N": 11, "O": 51, "Si": 30}, "density_g_per_cm3": 2.593, "youngs_modulus_gpa": 106.669, "mean_coordination": 4.081, "mean_bond_length_angstrom": 1.714, "formation_energy_ev_per_atom": -2.575, "static_dielectric_constant": 5.825, "refractive_index": 1.611, "tauc_gap_ev": 6.375, "bulk_modulus_gpa": 70.829, "shear_modulus_gpa": 42.702, "electronic_dielectric_constant": 2.557, "hse06_gap_between_levels_at_gamma_ev": 4.918, "failures": [], "structure_from_the_learned_potential": {"cubic_cell_side_angstrom": 10.835, "positions_angstrom": {"B": [[7.34, 10.279, 1.641]], "Mg": [[2.661, 4.908, 0.124], [8.666, 8.329, 2.132], [5.22, 4.033, 1.21], [0.82, 0.361, 6.468], [5.113, 7.409, 6.072], [6.479, 6.51, 3.551]], "N": [[7.129, 9.645, 2.826], [7.642, 7.516, 9.903], [4.282, 10.101, 8.845], [7.534, 2.109, 5.079], [4.656, 5.927, 4.358], [9.107, 5.554, 0.415], [7.134, 10.359, 9.447], [7.795, 10.533, 5.446], [10.316, 5.907, 3.14], [10.463, 7.84, 1.234], [1.414, 10.448, 8.237]], "O": [[9.034, 8.526, 4.152], [3.801, 4.938, 6.704], [5.185, 0.736, 4.781], [10.279, 3.435, 9.856], [4.197, 7.531, 2.404], [9.309, 3.576, 2.476], [3.448, 5.725, 9.141], [8.348, 9.664, 0.725], [0.802, 10.102, 0.113], [5.841, 6.141, 7.988], [10.023, 3.894, 4.951], [6.098, 3.376, 2.802], [4.068, 9.615, 0.803], [3.581, 5.124, 1.832], [8.106, 2.033, 10.282], [3.074, 0.005, 6.267], [2.061, 6.238, 3.727], [10.675, 10.004, 2.658], [2.009, 8.822, 2.042], [10.312, 0.936, 9.388], [9.768, 9.277, 9.281], [0.952, 2.739, 2.96], [0.712, 8.24, 4.451], [2.601, 8.141, 9.76], [0.449, 4.044, 7.217], [5.525, 1.59, 9.976], [6.755, 0.571, 1.149], [7.746, 4.844, 4.173], [3.702, 3.276, 10.711], [0.672, 5.421, 0.239], [3.809, 9.671, 3.738], [2.745, 1.1, 3.875], [0.096, 6.177, 5.804], [6.569, 8.01, 4.897], [5.071, 3.629, 8.533], [3.056, 3.682, 4.461], [6.257, 8.616, 7.727], [9.81, 1.734, 6.433], [10.386, 10.496, 5.256], [3.289, 1.669, 8.48], [9.623, 1.331, 3.657], [10.249, 1.685, 1.043], [7.414, 6.862, 1.88], [3.629, 7.68, 7.259], [5.595, 3.651, 5.397], [1.34, 6.591, 8.011], [6.316, 5.232, 0.081], [1.21, 2.223, 5.557], [5.96, 0.54, 7.184], [9.967, 5.693, 8.571], [5.084, 7.826, 9.987]], "Si": [[0.233, 5.666, 7.347], [5.926, 10.166, 8.264], [3.716, 0.126, 4.72], [0.572, 9.173, 1.419], [9.313, 4.631, 3.694], [10.263, 2.267, 2.532], [2.024, 2.5, 4.143], [10.721, 3.043, 6.097], [3.567, 6.165, 3.068], [6.529, 0.843, 5.669], [8.958, 0.985, 5.115], [4.32, 2.505, 9.442], [8.289, 9.149, 9.985], [7.515, 6.231, 0.376], [4.258, 4.521, 5.195], [9.714, 2.023, 10.382], [3.012, 0.098, 8.028], [2.766, 7.148, 8.458], [3.968, 8.989, 10.127], [0.603, 6.627, 4.295], [10.147, 5.018, 10.051], [7.498, 9.234, 4.374], [6.247, 7.449, 8.929], [4.584, 5.075, 8.118], [10.404, 6.219, 1.369], [6.914, 0.945, 10.421], [10.448, 9.361, 4.133], [6.742, 3.395, 4.246], [0.226, 10.327, 9.439], [3.573, 9.005, 2.254]]}}, "structure_relaxed_by_dft": {"cubic_cell_side_angstrom": 10.804, "positions_angstrom": {"B": [[7.313, 10.259, 1.65]], "Mg": [[2.648, 4.901, 0.127], [8.641, 8.316, 2.131], [5.196, 4.022, 1.204], [0.8, 0.376, 6.477], [5.089, 7.402, 6.05], [6.458, 6.486, 3.539]], "N": [[7.115, 9.616, 2.827], [7.623, 7.493, 9.872], [4.274, 10.067, 8.818], [7.521, 2.111, 5.073], [4.639, 5.907, 4.366], [9.078, 5.534, 0.414], [7.125, 10.334, 9.415], [7.774, 10.503, 5.437], [10.286, 5.893, 3.133], [10.42, 7.824, 1.219], [1.419, 10.385, 8.208]], "O": [[9.021, 8.5, 4.142], [3.753, 4.907, 6.697], [5.178, 0.733, 4.75], [10.272, 3.426, 9.813], [4.215, 7.498, 2.399], [9.257, 3.565, 2.469], [3.434, 5.712, 9.127], [8.325, 9.641, 0.724], [0.805, 10.086, 0.117], [5.819, 6.119, 7.952], [9.986, 3.884, 4.942], [6.069, 3.378, 2.802], [4.082, 9.596, 0.809], [3.571, 5.102, 1.83], [8.084, 2.043, 10.238], [3.067, 0.007, 6.237], [2.058, 6.214, 3.718], [10.676, 9.985, 2.657], [2.019, 8.755, 2.012], [10.282, 0.924, 9.338], [9.75, 9.236, 9.25], [0.94, 2.744, 2.935], [0.734, 8.225, 4.443], [2.589, 8.123, 9.758], [0.475, 4.039, 7.194], [5.502, 1.571, 9.941], [6.739, 0.583, 1.148], [7.713, 4.844, 4.174], [3.682, 3.266, 10.678], [0.675, 5.409, 0.231], [3.793, 9.625, 3.734], [2.743, 1.095, 3.838], [0.084, 6.174, 5.79], [6.552, 7.974, 4.887], [5.063, 3.611, 8.504], [3.039, 3.674, 4.44], [6.241, 8.594, 7.693], [9.781, 1.731, 6.439], [10.353, 10.474, 5.254], [3.269, 1.664, 8.44], [9.598, 1.323, 3.647], [10.211, 1.67, 1.029], [7.399, 6.843, 1.879], [3.605, 7.663, 7.237], [5.569, 3.627, 5.402], [1.319, 6.575, 8.019], [6.284, 5.22, 0.068], [1.2, 2.208, 5.529], [5.931, 0.547, 7.157], [9.905, 5.673, 8.533], [5.072, 7.799, 9.954]], "Si": [[0.223, 5.658, 7.329], [5.91, 10.142, 8.238], [3.707, 0.124, 4.697], [0.58, 9.142, 1.411], [9.277, 4.626, 3.685], [10.219, 2.26, 2.515], [2.014, 2.49, 4.116], [10.689, 3.039, 6.086], [3.565, 6.141, 3.068], [6.514, 0.849, 5.649], [8.942, 0.979, 5.111], [4.299, 2.492, 9.409], [8.274, 9.119, 9.956], [7.491, 6.209, 0.374], [4.236, 4.501, 5.194], [9.696, 2.017, 10.333], [3.005, 0.087, 7.994], [2.748, 7.137, 8.446], [3.963, 8.968, 10.103], [0.604, 6.612, 4.283], [10.115, 5.005, 10.016], [7.48, 9.202, 4.375], [6.235, 7.423, 8.894], [4.561, 5.056, 8.098], [10.373, 6.206, 1.362], [6.9, 0.95, 10.384], [10.432, 9.339, 4.128], [6.721, 3.389, 4.247], [0.234, 10.286, 9.406], [3.578, 8.966, 2.246]]}}, "run_times": ["melt and quench on the learned potential PET-MAD-S 1.6 (with VASP's single points, to correct its pressure), 6 runs (99 to 104 atoms): 6,287 to 7,248 s each on 4 vCPUs (AMD EPYC).", "r²SCAN+rVV10 relaxation in VASP, 6 runs (99 to 104 atoms): 215 to 470 s each on 16 vCPUs (AMD EPYC, Intel Xeon).", "r²SCAN response to a field in VASP, 4 runs (99 to 104 atoms): 631 to 1,389 s each on 16 vCPUs (AMD EPYC, Intel Xeon).", "r²SCAN+rVV10 force constants in VASP, 4 runs (99 to 104 atoms): 561 to 647 s each on 16 vCPUs (AMD EPYC, Intel Xeon).", "r²SCAN+rVV10 elastic constants in VASP, 6 runs (99 to 104 atoms): 781 to 993 s each on 16 vCPUs (AMD EPYC).", "HSE06 levels in VASP, 4 runs (99 to 104 atoms): 117 to 209 s each on 16 vCPUs (AMD EPYC, Intel Xeon).", "r²SCAN optical spectrum in VASP, 4 runs (99 to 104 atoms): 510 to 813 s each on 16 vCPUs (AMD EPYC, Intel Xeon).", "r²SCAN response to a field in VASP (again, by damped steps, as the Born charges had missed their sum rule) (99 atoms): 3,323 s on 16 vCPUs (AMD EPYC)."]}